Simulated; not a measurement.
{"formula": "V2CrGe6", "space_group": "C222", "property": "magnetic ordering temperature, exchange couplings and magnons", "method": {"name": "r²SCAN linear response, with a classical Monte Carlo", "program": "The DFT code and UppASD 6.0.2"}, "notes": ["The spins are turned slightly, with all the electrons free to relax, and the energy is mapped on E = −Σ J e·e over pairs of unit vectors, so a positive J favours parallel spins.", "The Curie–Weiss temperature is much rougher than an ordering temperature, and can have the wrong sign where couplings compete.", "A coupling's neighbours are the number of such pairs that an atom of its first site has, on average.", "The remaining notes are on the crystal's structure and ground state.", "r²SCAN puts the magnetic metals Cr, Fe and Co too low in energy beside many of their compounds, so one that has been made can seem unstable, most of all where that element is among its competing phases.", "r²SCAN can give a metal moments that are too large, or that the real one lacks, and can choose the wrong order."], "caution": "Some of these results are doubtful; see the notes after them.", "structure": {"cell": {"a": 4.746, "b": 8.313, "c": 6.626}, "sites": [["V", "4k", 0.25, 0.25, 0.6715], ["Cr", "2a", 0, 0, 0], ["Ge", "4g", 0, 0.3361, 0], ["Ge", "8l", 0.2497, 0.0855, 0.3355]], "relaxed_in": "r²SCAN", "starting_structure": "a calculated one from the Alexandria database"}, "values": {"curie_temperature_K": 295, "mean_field_temperature_K": 391, "curie_weiss_temperature_K": 391, "model_keeps_the_order": true, "magnon_bandwidth_meV": 208, "mean_spins_with_what_they_induce_μB": {"Cr": 1.97}, "chief_couplings": [{"pair": "Cr–Cr", "distance_Å": 4.75, "neighbours": 2, "J_meV": -5.8}, {"pair": "Cr–Cr", "distance_Å": 4.79, "neighbours": 4, "J_meV": 15.5}, {"pair": "Cr–Cr", "distance_Å": 6.63, "neighbours": 2, "J_meV": 8.2}, {"pair": "Cr–Cr", "distance_Å": 8.15, "neighbours": 4, "J_meV": -2.7}, {"pair": "Cr–Cr", "distance_Å": 8.17, "neighbours": 8, "J_meV": 6.1}, {"pair": "Cr–Cr", "distance_Å": 8.24, "neighbours": 4, "J_meV": -3.1}, {"pair": "Cr–Cr", "distance_Å": 9.49, "neighbours": 2, "J_meV": 3.6}]}, "ground_state": {"method": "r²SCAN", "program": "dft", "energy_above_hull_meV_per_atom": 120, "magnetic_order": "ferromagnetic"}, "notes_on_the_results": {"notes": ["In this calculation it is a metal. The moment on V (0.10 μB) counts as induced, and not as a spin. Induced moments are by Hirshfeld's partitioning.", "All of one atom's couplings add up to: Cr +101 meV. The model fades them out between 12 and 24 Å, and each sum is of the faded ones, though the chief couplings are given whole.", "In the model this order is stable against every small turn, so no spiral, canting or other order lies lower.", "Couplings that oppose this order cancel 37% of those that favour it. The Monte Carlo's figure is sensitive to errors in that share.", "The magnons are from linear spin-wave theory without anisotropy, and the stiffness D of ħω = Dq² is 626 meV Å², the geometric mean of three principal values that run from 270 to 1100. That is an exchange stiffness A of 3.8 pJ/m. But the long waves depend too much on distant couplings for that to be given as a value. The higher magnons would be broadened by the electrons' spin flips.", "The response is on a k-mesh of 864 points, with a smearing of 0.1 eV.", "A metal's distant couplings converge slowly. In our test on 142 metals of up to 16 atoms, by the force theorem, a k-mesh 1.5 times as fine, with the couplings faded out by 36 Å, changed the mean-field temperature by a median 1%. It changed those stiffnesses and magnon speeds that we would give as values by a median 3%, and one in ten by over 14%, and it reversed the order's stability against small turns in 9 of the metals."]}, "run_times": {"this_property": ["r²SCAN single point (9 atoms, 120 k-points, spin-polarised, light settings): 16 s on 4 vCPUs (AMD EPYC).", "r²SCAN single point with exchange couplings (9 atoms, 864 k-points, spin-polarised): 8.7 min on 16 vCPUs (Intel Xeon).", "UppASD, classical Heisenberg Monte Carlo temperature scan with the model's ground state and spin waves (1 spin and 222 couplings per cell, supercells of some thousands of spins): 4.2 min on 2 vCPUs (AMD EPYC).", "Together these used 2.5 vCPU-hours."]}}